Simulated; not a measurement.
{"formula": "LaAg4Zn", "space_group": "F-43m", "property": "plasma frequency and Fermi velocity", "method": {"name": "r²SCAN", "program": "The DFT code and BoltzTraP2 26.3.1", "known_error": "In our tests on 28 metals, its plasma frequencies missed the measured ones by 13% in the median and were mostly too high, most of all in the magnets Fe and FeSn, at 1.7 and 2.6 times the measured."}, "notes": ["BoltzTraP2 interpolated the bands from 364 irreducible k-points. The sums over the Fermi surface are at 300 K, without spin–orbit coupling. The plasma frequency is Drude's, unscreened. All electrons are taken to have one mean free path λ, which isn't calculated. Correlations that make electrons heavier are left out."], "structure": {"cell": {"a": 7.887}, "sites": [["La", "4a", 0, 0, 0], ["Ag", "16e", 0.624, 0.624, 0.624], ["Zn", "4c", 0.25, 0.25, 0.25]], "relaxed_in": "r²SCAN", "starting_structure": "a calculated one from the Alexandria database"}, "values": {"plasma_frequency_eV": 4.22, "rms_fermi_velocity_1e5_m_per_s": 5.4, "resistivity_times_mean_free_path_1e-16_ohm_m2": 15.3}, "ground_state": {"method": "r²SCAN", "program": "dft", "energy_above_hull_meV_per_atom": 81, "magnetic_order": "none"}, "notes_on_the_results": {"notes": ["On their own k-mesh, these sums have 0.48 states per eV and atom at the Fermi level."]}, "run_times": {"this_property": ["r²SCAN single point with band energies, 3 runs (6 atoms, 7×7×7 k-mesh): from 10 s (bands at 35 k-points) to 21 s (bands at 165 k-points) on 4 vCPUs (AMD EPYC), summing to 41 s.", "r²SCAN single point with band energies, 4 runs (6 atoms, 7×7×7 k-mesh): from 9 s (bands at 364 k-points) to 14 s (bands at 320 k-points) on 16 vCPUs (AMD EPYC), summing to 45 s.", "BoltzTraP2, band interpolation and Boltzmann transport, 4 runs (6 atoms, 4 bands): from 5 s (35 irreducible k-points) to 7 s (364 irreducible k-points) on 4 vCPUs (AMD EPYC), summing to 22 s.", "Together these used 16 vCPU-minutes."]}}